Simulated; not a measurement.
{"formula": "Na4AgF5", "space_group": "Immm", "property": "effective masses", "method": {"name": "r²SCAN without spin–orbit coupling or phonons, as the bare bands' conductivity masses, averaged over each edge's carriers at 300 K", "program": "The DFT code and BoltzTraP2 26.3.1", "known_error": "In our tests against HSE06 with spin–orbit coupling, r²SCAN's mean masses were 8% off for the electrons of 12 semiconductors and 13% off for the holes of nine, which were mostly too light."}, "notes": ["A carrier's mass is the harmonic mean over directions.", "The distance to the next band is the least at one k-point, among the states within 0.1 eV of the edge.", "Values are capped at 50 mₑ. A heavier mass is only rough, and the interpolation's noise can make it far too light.", "Coordinates of k are in the reciprocal axes of the conventional cell.", "The remaining notes are on the crystal's structure and ground state.", "r²SCAN puts Cu's and Ag's filled d levels too high, so such a compound's gap is typically 1 to 2 eV too narrow, and can close."], "values": {"electron_mass_mₑ": 0.72, "electron_masses_by_direction_mₑ": {"along b": 0.59, "along a": 0.66, "along c": 1.1}, "electron_density_of_states_mass_mₑ": 0.72, "effective_density_of_conduction_states_at_300_K_per_cm3": 1.5e+19, "conduction_bottom_at": "Γ", "distance_to_the_next_conduction_band_eV": 3.13, "hole_mass_mₑ": 2.1, "hole_masses_by_direction_mₑ": {"along b": 0.76, "along a": 7.8, "along c": "over 50"}, "hole_density_of_states_mass_mₑ": 5.2, "effective_density_of_valence_states_at_300_K_per_cm3": 3e+20, "valence_top_at": "zone-boundary point k = (0.5, 0.5, 0.5)", "distance_to_the_next_valence_band_eV": 0.63}, "structure": {"cell": {"a": 3.266, "b": 4.675, "c": 16.746}, "sites": [["Na", "4i", 0, 0, 0.2043], ["Na", "4i", 0, 0, 0.3977], ["Ag", "2a", 0, 0, 0], ["F", "2d", 0.5, 0, 0.5], ["F", "4j", 0.5, 0, 0.1116], ["F", "4j", 0.5, 0, 0.3012]], "relaxed_in": "r²SCAN", "starting_structure": "a calculated one, made by putting other elements into a structure from the Materials Project or the Crystallography Open Database and relaxing it with the learned potential PET-OMat"}, "ground_state": {"method": "r²SCAN", "program": "dft", "energy_above_hull_meV_per_atom": 15, "magnetic_order": "none"}, "notes_on_the_results": {"notes": ["Holes, whose edge lies at the zone-boundary point k = (0.5, 0.5, 0.5): 0.76 mₑ along b, 7.79 along a and over 100000 along c, with a harmonic mean of 2.07. Their density-of-states mass, with all bands and valleys, is 5.22 mₑ. At the edge's own wavevector, the next band lies 0.73 eV lower. Among the states within 0.1 eV of the edge, that vertical distance falls to about 0.63 eV."]}, "run_times": {"this_property": ["r²SCAN single point with band energies, 2 runs (10 atoms, 80 k-points): 13 s (bands at 1 k-point) and 14 s (bands at 76 k-points) on 4 vCPUs (Intel Xeon).", "r²SCAN single point with band energies, 4 runs (10 atoms, 80 k-points): from 4 s (bands at 253 k-points) to 11 s (bands at 320 k-points) on 16 vCPUs, summing to 32 s.", "BoltzTraP2, band interpolation and Boltzmann transport (10 atoms, 2 bands, 543 irreducible k-points): 4 s on 4 vCPUs (Intel Xeon).", "Together these used 11 vCPU-minutes."]}}